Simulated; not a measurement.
{"material": "amorphous SiO₂/largely crystalline HfO₂ with an oxide layer of 50% Ac and 50% Zr", "family": "dipole layers between amorphous silica and largely crystalline hafnia", "design": {"dopant": "Zr", "codopant": "Ac", "share": 50}, "added_cations_1e14_per_cm2": {"Ac": 3.63, "Zr": 3.63}, "method": "Learned potentials made this structure. NEP89 quenched the two films, and PET-MAD relaxed them, and then, with every mass set to 25 u, melted the middle of the stack at 5000 K, held it at 3200 K for 4.5 ps, cooled it to 1400 K in 9 ps and then to 100 K, and relaxed it. r²SCAN at 500 eV (PAW, Γ point, dipole correction) then relaxed it for up to 12 steps, towards 0.12 eV/Å. Atoms tagged 0 stayed where the potentials put them, and those tagged 2 moved as one body. The undoped stacks' and crystalline oxides' values were calculated beforehand in the DFT code, with the same PAW files. A threshold shift is the vacuum step of a blank, which is the same stack with a layer of HfO₂, less this stack's.", "check_against_measurements": "This method missed its check: for six elements, differences between mean shifts were 0.32 V off, where 0.25 was allowed and predicting no change gives 0.44. That supports a large change's direction, and not its size. The other quantities are unchecked. No measured shift was compared for Ac. No measured shift was compared for Zr.", "limits": "There is no silicon channel, gate metal or fixed charge, and the layer was put at the interface by hand. The potentials have no explicit long-range electrostatics. PET-MAD's energies favour large dipoles more than r²SCAN's do, so it probably exaggerates differences between layers. The slab's free faces can set its gap. The melt's height is fixed by an assumed volume for each oxide, which the added thickness mostly repeats.", "note": "This is one small glass. Its step scatters from glass to glass by 0.6 to 1.2 V, depending on the layer, so only the mean of many is a prediction. A state's shares are as the DFT code divides it among the atoms, and another division would give other shares.", "zero_of_the_shifts": "The blank only adds HfO₂ to HfO₂, which should shift nothing, yet its vacuum step lies 0.26 ± 0.05 V from that of the stack with no layer, for an unknown cause. So the zero of these shifts is unsure by about that much, and those from the blank were mostly more negative than the measured ones.", "threshold_shift_of_all_cells_V": {"mean": -0.488, "standard_error": 0.071, "cells": 126, "mean_from_the_stack_with_no_layer": -0.225}, "r2SCAN": {"vacuum_step_hafnia_less_silica_eV": -0.824, "slab_gap_eV": 4.554, "highest_filled_state_shares": {"Si": 0.0, "O": 0.95, "Hf": 0.05, "Ac": 0.0, "Zr": 0.0}, "lowest_empty_state_shares": {"Si": 0.0, "O": 0.41, "Hf": 0.58, "Ac": 0.01, "Zr": 0.0}, "threshold_shift_V": -1.318, "largest_force_left_eV_per_angstrom": 0.231, "dopants": {"Ac": {"effective_coordination_number": 5.16, "oxygen_bond_angstrom": 2.51, "share_of_its_oxygens_on_Si": 0.41, "share_of_its_oxygens_on_Hf": 0.55}, "Zr": {"effective_coordination_number": 5.4, "oxygen_bond_angstrom": 2.092, "share_of_its_oxygens_on_Si": 0.41, "share_of_its_oxygens_on_Hf": 0.55}}, "Si_O_Si_bridges": 41, "oxygens_on_one_Si": 14, "O_O_bonds": 0}, "structure_from_the_learned_potentials": {"cell_angstrom": [10.5, 10.5, 30.0], "elements": "Si Si O O O Si O Si Si O O Si O O Si O O O O O O Si O O Si Si Si Si O O O Si O O O O Si O Si O O O O O Si O O O Si O O Si O Si O O Si O O O Si O Si O O O O O Si O Si O Hf O Hf O O O O O O O O O Hf Hf Hf Hf O O O O O O O Hf Hf Hf O O O O O Hf Hf O O O O Hf O Hf O O O Hf O Hf Hf O Hf O O Hf O O O O Hf Hf Hf O Hf O O O O O Hf O Hf O O O O Ac O Ac O O Ac Zr O O O O Ac O O Zr Zr Zr O O O O", "tags": "1101001110111000010010110100001001100010000000110111110001011111001110111111111111212121212221121122212222212222121221221212122121211121211112221111111111111111111111", "positions_angstrom": [[0.352, 2.006, 17.139], [5.656, 7.495, 9.786], [6.332, 1.3, 5.476], [5.286, 4.698, 13.09], [5.314, 8.679, 8.683], [4.929, 1.329, 6.33], [5.35, 2.681, 11.257], [8.426, 5.107, 10.435], [2.155, 10.425, 12.125], [9.841, 3.925, 7.203], [7.096, 4.921, 11.33], [6.256, 1.841, 15.427], [1.385, 3.275, 11.649], [1.359, 10.039, 5.722], [8.41, 9.022, 7.67], [3.289, 8.158, 5.903], [5.456, 6.79, 6.699], [8.758, 6.747, 10.383], [3.045, 9.826, 7.916], [9.927, 9.384, 7.241], [4.406, 6.575, 10.318], [8.284, 3.799, 7.665], [3.066, 2.278, 9.946], [9.41, 2.342, 17.688], [10.483, 0.13, 6.368], [8.748, 9.83, 13.206], [7.74, 1.018, 6.25], [6.879, 6.454, 7.394], [4.402, 2.863, 6.41], [0.426, 1.409, 7.238], [1.216, 0.721, 10.963], [3.821, 6.833, 6.682], [3.861, 0.31, 5.639], [7.494, 2.966, 12.777], [9.885, 4.72, 11.066], [8.003, 7.577, 7.065], [0.567, 2.962, 7.629], [3.082, 6.84, 8.16], [1.499, 2.224, 10.377], [7.867, 2.301, 7.237], [8.279, 9.181, 9.262], [9.19, 0.723, 5.497], [6.716, 6.516, 9.013], [3.444, 5.372, 6.055], [4.472, 10.071, 8.689], [1.948, 3.514, 7.055], [7.859, 1.829, 15.1], [4.533, 0.172, 10.204], [2.856, 9.693, 6.285], [1.37, 0.036, 13.558], [9.167, 0.909, 13.038], [3.326, 5.768, 9.35], [6.547, 8.116, 10.983], [8.607, 2.301, 13.724], [8.104, 3.951, 9.256], [0.556, 2.949, 9.247], [3.469, 4.04, 7.005], [8.908, 9.018, 11.801], [7.447, 10.14, 7.032], [3.237, 9.235, 15.006], [6.233, 3.77, 12.151], [3.369, 1.096, 12.275], [0.964, 4.87, 11.414], [1.208, 5.654, 12.788], [3.98, 4.497, 8.51], [5.157, 0.792, 7.863], [2.011, 5.417, 10.24], [9.617, 9.031, 14.346], [4.193, 1.599, 10.932], [7.414, 4.981, 6.969], [8.153, 8.249, 10.604], [4.037, 10.053, 18.755], [7.543, 6.45, 20.404], [3.07, 3.999, 15.187], [9.259, 8.796, 18.874], [3.291, 1.511, 16.256], [2.032, 9.51, 17.212], [5.342, 2.394, 14.233], [5.979, 3.023, 16.519], [4.807, 6.392, 15.307], [4.106, 2.4, 18.756], [5.825, 5.262, 20.228], [2.313, 9.452, 24.516], [5.864, 7.828, 20.877], [2.311, 2.768, 22.99], [3.988, 10.168, 16.592], [5.81, 8.016, 22.996], [5.768, 6.742, 16.999], [4.061, 6.613, 22.51], [9.342, 2.205, 20.802], [9.312, 9.448, 24.52], [7.561, 9.135, 22.703], [2.31, 1.391, 24.462], [9.152, 7.716, 20.801], [5.915, 0.37, 15.978], [4.063, 0.102, 24.087], [4.1, 6.427, 20.357], [7.418, 1.418, 20.359], [2.311, 6.642, 24.465], [0.561, 9.135, 22.7], [0.564, 6.614, 22.509], [1.179, 7.454, 14.943], [0.561, 3.885, 22.697], [5.811, 2.768, 22.99], [7.562, 0.101, 24.088], [2.309, 4.2, 24.516], [7.56, 6.615, 22.509], [2.301, 2.574, 20.918], [4.06, 1.364, 22.506], [7.562, 5.351, 24.089], [0.564, 1.363, 22.504], [9.312, 2.767, 22.99], [5.706, 2.607, 20.844], [5.813, 4.196, 24.519], [2.307, 0.059, 20.62], [4.061, 5.352, 24.091], [7.563, 1.363, 22.505], [5.877, 9.094, 19.254], [0.562, 5.351, 24.088], [9.312, 6.638, 24.463], [0.721, 1.424, 20.387], [4.062, 3.886, 22.702], [0.131, 10.175, 19.477], [9.312, 8.017, 22.994], [4.585, 7.357, 18.644], [4.064, 9.138, 22.699], [9.311, 1.387, 24.458], [2.88, 5.093, 19.711], [2.312, 8.018, 22.993], [3.994, 1.202, 20.397], [0.562, 0.102, 24.086], [2.48, 7.749, 20.705], [5.587, 3.785, 18.83], [7.425, 7.631, 18.763], [5.811, 9.446, 24.524], [1.386, 1.93, 18.44], [9.312, 4.198, 24.517], [8.884, 5.089, 19.677], [2.933, 3.189, 17.262], [7.741, 10.206, 19.265], [1.958, 9.139, 19.202], [5.812, 1.386, 24.457], [7.562, 3.886, 22.7], [5.809, 6.637, 24.465], [0.436, 0.902, 15.965], [0.701, 5.811, 20.183], [5.783, 8.83, 17.066], [9.716, 6.198, 14.602], [9.17, 9.187, 16.933], [4.331, 4.7, 17.373], [1.571, 2.455, 14.142], [4.952, 4.284, 15.094], [9.595, 5.349, 16.692], [6.831, 5.154, 17.698], [2.637, 8.934, 11.906], [1.049, 3.351, 16.494], [3.156, 7.227, 13.511], [7.273, 9.698, 13.839], [0.525, 7.71, 18.772], [8.61, 4.185, 17.872], [1.043, 9.435, 15.363], [7.506, 9.199, 15.787], [7.398, 7.236, 15.71], [5.712, 0.118, 20.597], [7.261, 2.738, 18.865], [9.782, 3.357, 14.025]]}, "structure_after_r2SCAN": {"cell_angstrom": [10.5, 10.5, 30.0], "elements": "Si Si O O O Si O Si Si O O Si O O Si O O O O O O Si O O Si Si Si Si O O O Si O O O O Si O Si O O O O O Si O O O Si O O Si O Si O O Si O O O Si O Si O O O O O Si O Si O Hf O Hf O O O O O O O O O Hf Hf Hf Hf O O O O O O O Hf Hf Hf O O O O O Hf Hf O O O O Hf O Hf O O O Hf O Hf Hf O Hf O O Hf O O O O Hf Hf Hf O Hf O O O O O Hf O Hf O O O O Ac O Ac O O Ac Zr O O O O Ac O O Zr Zr Zr O O O O", "tags": "1101001110111000010010110100001001100010000000110111110001011111001110111111111111212121212221121122212222212222121221221212122121211121211112221111111111111111111111", "positions_angstrom": [[0.196, 2.097, 17.077], [5.655, 7.492, 9.78], [6.332, 1.3, 5.476], [5.245, 4.614, 13.04], [5.314, 8.679, 8.683], [4.929, 1.329, 6.33], [5.331, 2.689, 11.163], [8.458, 5.081, 10.433], [2.143, 10.448, 12.135], [9.841, 3.925, 7.203], [7.15, 4.889, 11.362], [6.533, 2.008, 15.529], [1.442, 3.305, 11.616], [1.359, 10.039, 5.722], [8.41, 9.022, 7.67], [3.289, 8.158, 5.903], [5.456, 6.79, 6.699], [8.77, 6.708, 10.296], [3.045, 9.826, 7.916], [9.927, 9.384, 7.241], [4.417, 6.563, 10.307], [8.284, 3.799, 7.665], [3.056, 2.241, 9.885], [9.231, 2.355, 17.623], [10.483, 0.13, 6.368], [8.673, 9.804, 13.115], [7.74, 1.018, 6.25], [6.879, 6.454, 7.394], [4.402, 2.863, 6.41], [0.426, 1.409, 7.238], [1.205, 0.736, 10.963], [3.821, 6.833, 6.682], [3.861, 0.31, 5.639], [7.343, 2.824, 12.783], [9.916, 4.713, 11.046], [8.003, 7.577, 7.065], [0.567, 2.962, 7.629], [3.082, 6.84, 8.16], [1.504, 2.225, 10.367], [7.867, 2.301, 7.237], [8.279, 9.181, 9.262], [9.19, 0.723, 5.497], [6.716, 6.516, 9.013], [3.444, 5.372, 6.055], [4.472, 10.071, 8.689], [1.948, 3.514, 7.055], [7.97, 1.494, 14.935], [4.54, 0.155, 10.199], [2.856, 9.693, 6.285], [1.362, 0.108, 13.558], [9.082, 0.837, 12.739], [3.328, 5.771, 9.35], [6.566, 8.088, 10.97], [8.594, 2.174, 13.556], [8.104, 3.951, 9.256], [0.556, 2.949, 9.247], [3.469, 4.04, 7.005], [8.935, 8.846, 11.82], [7.447, 10.14, 7.032], [3.276, 9.337, 15.021], [6.214, 3.74, 12.093], [3.369, 1.118, 12.25], [0.988, 4.89, 11.414], [1.217, 5.66, 12.793], [3.98, 4.497, 8.51], [5.157, 0.792, 7.863], [2.002, 5.44, 10.216], [9.538, 9.194, 14.364], [4.179, 1.589, 10.896], [7.414, 4.981, 6.969], [8.165, 8.197, 10.57], [3.966, 10.032, 18.74], [7.432, 6.342, 20.206], [3.016, 4.141, 15.178], [9.198, 8.784, 18.819], [3.179, 1.566, 16.23], [2.016, 9.602, 17.175], [5.308, 2.342, 14.548], [6.879, 3.538, 16.084], [4.93, 6.368, 15.356], [3.948, 2.343, 18.768], [5.662, 5.267, 20.535], [2.176, 9.392, 24.433], [5.746, 7.86, 20.775], [2.174, 2.708, 22.907], [3.986, 10.281, 16.589], [5.674, 7.957, 22.913], [5.962, 6.911, 16.948], [3.924, 6.553, 22.427], [9.206, 2.168, 20.724], [9.176, 9.388, 24.437], [7.424, 9.075, 22.62], [2.174, 1.332, 24.38], [9.041, 7.616, 20.687], [6.097, 0.717, 16.411], [3.926, 0.042, 24.004], [4.044, 6.516, 20.264], [7.307, 1.434, 20.263], [2.175, 6.582, 24.382], [0.425, 9.075, 22.617], [0.427, 6.554, 22.426], [1.123, 7.593, 14.951], [0.424, 3.825, 22.614], [5.674, 2.709, 22.907], [7.426, 0.041, 24.006], [2.172, 4.14, 24.434], [7.423, 6.555, 22.426], [2.157, 2.555, 20.842], [3.923, 1.304, 22.423], [7.425, 5.292, 24.006], [0.427, 1.303, 22.421], [9.175, 2.708, 22.907], [5.54, 2.576, 20.824], [5.676, 4.136, 24.436], [2.182, 0.023, 20.562], [3.924, 5.292, 24.008], [7.426, 1.304, 22.422], [5.843, 9.144, 19.191], [0.425, 5.291, 24.005], [9.175, 6.579, 24.38], [0.589, 1.401, 20.313], [3.925, 3.826, 22.619], [0.051, 10.14, 19.435], [9.175, 7.958, 22.911], [4.603, 7.373, 18.531], [3.928, 9.078, 22.616], [9.175, 1.328, 24.376], [3.048, 5.042, 19.439], [2.176, 7.958, 22.91], [3.874, 1.124, 20.341], [0.426, 0.042, 24.003], [2.353, 7.684, 20.609], [5.312, 3.863, 19.102], [7.374, 7.714, 18.646], [5.674, 9.386, 24.441], [1.201, 1.979, 18.395], [9.175, 4.138, 24.434], [8.81, 5.009, 19.596], [2.831, 3.196, 17.256], [7.706, 10.23, 19.244], [1.86, 9.124, 19.125], [5.676, 1.326, 24.374], [7.425, 3.826, 22.617], [5.672, 6.577, 24.382], [0.344, 0.993, 15.912], [0.593, 5.75, 20.057], [5.753, 8.962, 16.949], [9.63, 6.349, 14.618], [9.19, 9.316, 16.912], [4.544, 4.234, 17.208], [1.545, 2.565, 14.12], [4.945, 4.296, 15.077], [9.318, 5.37, 16.654], [6.625, 5.362, 18.182], [2.606, 8.953, 11.927], [0.926, 3.432, 16.455], [3.146, 7.275, 13.614], [7.186, 9.66, 13.742], [0.456, 7.696, 18.658], [8.269, 4.13, 17.676], [1.005, 9.563, 15.349], [7.555, 9.497, 15.75], [7.486, 7.468, 15.697], [5.645, 0.126, 20.542], [6.943, 2.754, 18.795], [9.721, 3.261, 13.853]]}, "run_times": ["melt and quench of 2 cells with the learned potential PET-MAD, 64 runs (166 atoms): 3,029 to 5,940 s each on 4 vCPUs (AMD EPYC, Intel Xeon).", "r²SCAN relaxation, 128 runs (166 atoms): 300 to 3,095 s each on 16 vCPUs (AMD EPYC, Intel Xeon).", "HSE06 single point, 4 runs (166 atoms): 790 to 1,558 s each on 16 vCPUs (AMD EPYC, Intel Xeon)."]}